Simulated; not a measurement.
{"formula": "C2H10Cl2N2Pt", "space_group": "P4/mnc", "property": "Bader charges", "method": {"name": "r²SCAN+rVV10, with Bader's analysis of the density", "program": "our DFT code", "known_error": "In our tests on over 100 crystals, our DFT code's and VASP's mean charges of an element differed by 0.01 e in the median, and by about 0.3 e at most, in perchlorates, where our DFT code's match a calculation with all the electrons."}, "notes": ["Sites are numbered by element in the order of the structure's list, and are given only where an element's atoms differ by 0.05 e or more.", "A Bader charge is not an oxidation state: in a salt it's usually smaller, and in an alloy it also counts how the atoms share the space.", "Our own script averages the atoms' charges, and gives any maximum of the density on a bond between two like atoms of a non-metal or metalloid to those atoms.", "The values leave out spin–orbit coupling."], "caution": "The crystal's structure or ground state is in some doubt; see the notes after the results.", "values": {"mean_charges_e": {"N": -1.06, "H": 0.2, "Pt": 0.64, "C": 0.26, "Cl": -0.55}, "charges_of_unlike_sites_e": {"H1": 0.06, "H2": 0.05, "H3": 0.43, "Pt1": 0.7, "Pt2": 0.59}, "mean_basin_volumes_Å3": {"N": 10.5, "H": 5.0, "Pt": 18.4, "C": 9.7, "Cl": 27.6}}, "structure": {"cell": {"a": 10.242, "c": 6.331}, "sites": [["N", "8h", 0.1059, 0.1722, 0], ["H", "8h", 0.1197, 0.3777, 0], ["H", "16i", 0.016, 0.6865, 0.1411], ["H", "16i", 0.165, 0.1673, 0.1298], ["Pt", "2a", 0, 0, 0], ["Pt", "2b", 0, 0, 0.5], ["C", "8h", 0.0437, 0.3027, 0], ["Cl", "8h", 0.2991, 0.6054, 0]], "relaxed_in": "r²SCAN+rVV10", "starting_structure": "a measured one from the Crystallography Open Database"}, "ground_state": {"method": "r²SCAN+rVV10", "program": "our DFT code", "energy_above_hull_meV_per_atom": 146, "magnetic_order": "none"}, "notes_on_the_results": {"notes": ["The remaining notes are on the crystal's structure and ground state.", "In our tests on crystals of molecules, so narrow a gap in r²SCAN+rVV10 was typically 25 to 40% narrower than HSE06's."]}, "run_times": {"this_property": ["Our DFT code, r²SCAN+rVV10 single point with Bader charges (68 atoms, 54 k-points): 17 s on 16 vCPUs (AMD EPYC)."]}}